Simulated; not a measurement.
{"formula": "FrSbBrF3", "space_group": "P-1", "property": "refractive index and optical absorption", "method": {"name": "r²SCAN by independent particles, moved to HSE06's gap, without excitons, local fields, phonons or spin–orbit coupling", "program": "dft", "known_error": "In our tests on 54 crystals with direct gaps over 1.2 eV, it missed the refractive index measured below the gap by 3% on average, while Abbe numbers were about a quarter too high, and absorption near the edge was often only half the measured."}, "notes": ["Local fields, which are strong in a molecule or a molecular ion, would lower the index most along its bonds, and can halve the birefringence. If p, d or f levels of Sb form a band edge, spin–orbit coupling mixes them, which can brighten a weak or forbidden transition, though not one that parity forbids, and can shrink the spread between polarisations.", "The onsets rest on HSE06's gap, which is too narrow in such halides, and leave out excitons, which lower a real edge and so take back part of that error. In our tests on five, that gap lay from 1.5 eV under the measured edge of absorption to 0.3 above it.", "Coordinates of k are in the reciprocal axes of the conventional cell.", "The remaining notes are on the crystal's structure and ground state.", "Nearly all the compounds of Fr from which the hull is built are copies of like elements' compounds, so a missing competing phase is likelier than usual.", "The gap of a halide in r²SCAN is typically 25 to 35% too narrow, by our tests."], "caution": "Some of these results are doubtful; see the notes after them.", "values": {"refractive_index_at_long_wavelengths": 1.75, "electronic_permittivity": 3.05, "refractive_index_at_589_nm": 1.79, "refractive_index_at_589_nm_by_polarisation": {"at 47° from a": 1.68, "at 46° from b": 1.84, "at 32° from c": 1.85}, "birefringence_at_long_wavelengths": 0.15, "birefringence_at_589_nm": 0.175, "abbe_number": 26, "onset_of_direct_absorption_at_1_per_μm_eV": 5.0, "onset_above_band_gap_eV": 0.15, "onset_of_direct_absorption_at_10_per_μm_eV": 5.12, "direct_absorption_at_589_nm_per_μm": 0, "efficiency_of_an_ideal_solar_cell_0.5_μm_thick_by_direct_absorption_percent": 0.0}, "structure": {"cell": {"a": 4.645, "b": 8.194, "c": 9.372, "alpha": 111.96, "beta": 98.64, "gamma": 102.94}, "sites": [["Fr", "2i", 0.0071, 0.1759, 0.3442], ["Sb", "2i", 0.3238, 0.6422, 0.2013], ["Br", "2i", 0.4477, 0.2676, 0.0595], ["F", "2i", 0.2332, 0.2872, 0.7176], ["F", "2i", 0.311, 0.6097, 0.3994], ["F", "2i", 0.3868, 0.9077, 0.3198]], "relaxed_in": "r²SCAN", "starting_structure": "a guess, made by putting other elements into another crystal's structure, with its cell estimated from like compounds, by learned potentials and a fit to DFT's volumes"}, "ground_state": {"method": "r²SCAN", "program": "dft", "energy_above_hull_meV_per_atom": 0, "magnetic_order": "none"}, "notes_on_the_results": {"notes": ["Every transition is moved up by 0.59 eV, which makes the least direct gap 4.98 eV, as in HSE06. The band gap in HSE06 is 4.86 eV, and without phonons nothing is absorbed between the two.", "The transition across r²SCAN's least direct gap, at a point near k = (0, 0.4, −0.42), is weak: its Kane energy 2|p|²/m is 0.34 eV, as a mean over polarisations. The first transition at that point whose mean Kane energy is 1 eV or more lies 0.09 eV higher.", "Some polarisation reaches 1 per μm at 4.98 eV, and at 5.31 eV all of them do, a spread of 0.33 eV. The first polarisation lies at 12° from b and the last at 46° from c, 89° apart.", "Up to 12 eV, the mean ε₂, smoothed by 0.1 eV, has peaks of 5.5 at 6.1 eV, 3.3 at 6.8 eV, 2.2 at 9.1 eV and 2.3 at 10.8 eV.", "Spin–orbit coupling, which is left out, narrows the least direct gap by 0.09 eV, and may move the onsets by as much."]}, "run_times": {"this_property": ["HSE06 single point with band energies (12 atoms, 24 k-points, bands at 8 k-points): 12 s on 16 vCPUs (AMD EPYC).", "r²SCAN single point with independent-particle optics, 2 runs (12 atoms, 72 k-points): 19 s (1 k-point for the optics, 29 empty bands) and 7.6 min (57 empty bands, k·p interpolation between the k-points) on 4 vCPUs (AMD EPYC).", "Together these used 35 vCPU-minutes."]}}